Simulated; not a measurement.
{"material": "amorphous SiO₂/largely crystalline HfO₂ with an oxide layer of 75% Pm and 25% Ce", "family": "dipole layers between amorphous silica and largely crystalline hafnia", "design": {"dopant": "Ce", "codopant": "Pm", "share": 75}, "added_cations_1e14_per_cm2": {"Ce": 1.81, "Pm": 5.44}, "method": "Learned potentials made this structure. NEP89 quenched the two films, and PET-MAD relaxed them, and then, with every mass set to 25 u, melted the middle of the stack at 5000 K, held it at 3200 K for 4.5 ps, cooled it to 1400 K in 9 ps and then to 100 K, and relaxed it. r²SCAN in our DFT code at 500 eV (PAW, Γ point, dipole correction) then relaxed it for up to 12 steps, towards 0.12 eV/Å. Atoms tagged 0 stayed where the potentials put them, and those tagged 2 moved as one body. The undoped stacks' and crystalline oxides' values were calculated beforehand in our DFT code, with the same PAW files. A threshold shift is the vacuum step of a blank, which is the same stack with a layer of HfO₂, less this stack's. The learned potential is poor for open 4f shells, so it melted La in place of Pm, and only the DFT relaxation tells the two apart. There Pm is trivalent, with its 4f electrons held in the core, so their levels are left out of the gap.", "check_against_measurements": "This method missed its check: for six elements, differences between mean shifts were 0.32 V off, where 0.25 was allowed and predicting no change gives 0.44. That supports a large change's direction, and not its size. The other quantities are unchecked. No measured shift was compared for Ce. No measured shift was compared for Pm.", "limits": "There is no silicon channel, gate metal or fixed charge, and the layer was put at the interface by hand. The potentials have no explicit long-range electrostatics. PET-MAD's energies favour large dipoles more than r²SCAN's do, so it probably exaggerates differences between layers. The slab's free faces can set its gap. The melt's height is fixed by an assumed volume for each oxide, which the added thickness mostly repeats.", "note": "This is one small glass. Its step scatters from glass to glass by 0.6 to 1.2 V, depending on the layer, so only the mean of many is a prediction. A state's shares are as our DFT code divides it among the atoms, and another division would give other shares.", "caution": "Some of these results are doubtful; see the notes after them.", "zero_of_the_shifts": "The blank only adds HfO₂ to HfO₂, which should shift nothing, yet its vacuum step lies 0.26 ± 0.05 V from that of the stack with no layer, for an unknown cause. So the zero of these shifts is unsure by about that much, and those from the blank were mostly more negative than the measured ones.", "threshold_shift_of_all_cells_V": {"mean": -0.546, "standard_error": 0.064, "cells": 127, "mean_from_the_stack_with_no_layer": -0.279}, "r2SCAN": {"vacuum_step_hafnia_less_silica_eV": -1.021, "slab_gap_eV": 1.578, "highest_filled_state_shares": {"O": 0.95, "Si": 0.0, "Hf": 0.02, "Pm": 0.03, "Ce": 0.0}, "lowest_empty_state_shares": {"O": 0.03, "Si": 0.0, "Hf": 0.0, "Pm": 0.0, "Ce": 0.96}, "threshold_shift_V": -0.801, "largest_force_left_eV_per_angstrom": 0.392, "dopants": {"Ce": {"effective_coordination_number": 4.86, "oxygen_bond_angstrom": 2.217, "share_of_its_oxygens_on_Si": 0.7, "share_of_its_oxygens_on_Hf": 0.2}, "Pm": {"effective_coordination_number": 5.46, "oxygen_bond_angstrom": 2.367, "share_of_its_oxygens_on_Si": 0.54, "share_of_its_oxygens_on_Hf": 0.5}}, "Si_O_Si_bridges": 40, "oxygens_on_one_Si": 16, "O_O_bonds": 0}, "structure_from_the_learned_potentials": {"cell_angstrom": [10.5, 10.5, 29.0], "elements": "O O Si O O O O O O Si Si Si Si O O Si O Si O O O Si Si O O Si O O Si O O O O Si O Si Si O O Si O O O O O O O O Si O O O Si O O O O Si Si Si Si O Si Si O O O O O Si O O Hf O O Hf O Hf Hf O O O Hf Hf O O Hf O Hf O Hf O O O Hf O Hf O O O O O Hf O O O O O O O O O O O O O O O O Hf O O Hf Hf O O O Hf O O Hf Hf O O O Hf O O Hf Hf O Hf Hf Hf O O O Pm Ce O O O Pm O Ce O O Pm Pm O O O Pm O Pm", "tags": "110010010100100011101110111010101001111001101001011001010110000100111010212121212121211122222212111112212222111211112111111211222211222212212122111111111111111111111", "positions_angstrom": [[2.797, 4.131, 8.667], [4.436, 8.672, 9.658], [0.344, 5.976, 6.009], [9.718, 9.804, 5.198], [7.565, 4.147, 15.129], [4.152, 6.838, 7.696], [7.251, 0.693, 5.082], [7.535, 2.929, 12.038], [0.529, 8.757, 7.316], [10.159, 7.352, 14.707], [0.458, 9.596, 8.688], [3.5, 6.407, 6.269], [3.53, 5.882, 11.39], [6.832, 5.11, 6.559], [0.654, 3.058, 7.741], [5.507, 4.121, 6.427], [7.103, 10.167, 9.565], [8.293, 9.676, 10.554], [7.884, 5.438, 8.974], [6.113, 8.684, 7.702], [0.92, 2.934, 10.117], [4.242, 3.812, 9.311], [7.766, 7.624, 12.827], [4.323, 5.068, 5.812], [9.627, 5.11, 11.784], [0.81, 1.199, 12.348], [3.207, 0.961, 15.376], [5.189, 3.599, 7.935], [0.138, 1.583, 9.617], [5.562, 2.706, 5.555], [4.229, 5.56, 12.808], [8.28, 10.356, 7.285], [7.186, 8.65, 13.876], [6.818, 10.139, 7.968], [4.544, 0.043, 5.166], [1.226, 4.035, 8.948], [4.601, 1.394, 14.601], [0.538, 0.594, 10.86], [9.626, 9.267, 9.622], [5.759, 1.071, 5.719], [3.595, 9.379, 7.316], [2.043, 5.324, 11.345], [4.163, 2.505, 10.389], [9.48, 6.137, 6.939], [5.566, 0.206, 15.222], [8.721, 3.647, 7.289], [3.735, 7.748, 5.307], [1.694, 8.936, 9.662], [0.486, 8.895, 5.682], [9.092, 1.978, 9.602], [8.024, 8.252, 11.308], [1.92, 6.02, 6.487], [4.563, 8.34, 8.12], [8.397, 0.287, 11.734], [1.916, 9.595, 5.237], [4.523, 5.156, 10.253], [0.292, 7.362, 5.113], [3.115, 8.979, 10.518], [3.629, 1.511, 11.629], [8.717, 0.44, 5.814], [3.476, 9.358, 5.688], [0.119, 4.393, 5.53], [10.071, 3.192, 6.524], [8.416, 1.67, 12.613], [9.642, 1.796, 5.812], [0.574, 0.648, 8.312], [0.849, 0.029, 13.422], [9.328, 7.276, 13.297], [3.388, 10.442, 11.16], [8.234, 5.179, 7.426], [3.923, 8.641, 18.55], [5.866, 0.78, 7.315], [6.631, 5.872, 22.392], [7.032, 6.182, 12.667], [4.882, 6.985, 22.1], [6.356, 4.648, 16.632], [6.63, 4.499, 23.864], [4.97, 4.522, 19.727], [1.384, 3.208, 23.492], [6.735, 5.741, 20.253], [3.133, 4.499, 23.862], [5.04, 0.465, 18.078], [8.383, 8.458, 23.487], [4.721, 9.935, 19.836], [1.385, 9.713, 21.905], [8.086, 1.427, 14.149], [8.496, 4.189, 19.822], [6.553, 3.191, 20.105], [3.131, 5.872, 22.389], [3.132, 9.749, 23.864], [10.132, 0.625, 22.388], [10.132, 4.501, 23.864], [3.132, 2.058, 23.918], [6.632, 7.308, 23.916], [10.051, 6.07, 17.877], [1.384, 4.463, 21.908], [9.836, 1.634, 18.254], [10.126, 1.228, 16.304], [2.995, 5.369, 17.019], [5.24, 5.921, 18.155], [6.396, 8.616, 19.889], [8.38, 4.463, 21.909], [8.383, 3.208, 23.491], [9.817, 8.695, 15.553], [10.132, 2.06, 23.916], [3.131, 7.308, 23.914], [4.882, 1.737, 22.101], [10.132, 7.311, 23.915], [8.037, 0.349, 18.084], [1.179, 7.511, 14.162], [5.367, 3.321, 17.821], [8.381, 9.713, 21.904], [5.348, 5.569, 15.258], [10.188, 2.931, 19.96], [3.232, 3.434, 19.452], [8.184, 2.886, 18.129], [8.382, 6.988, 22.1], [7.886, 5.516, 17.802], [8.722, 7.99, 18.692], [6.541, 1.809, 18.645], [1.165, 7.164, 18.122], [6.571, 0.531, 20.263], [8.299, 9.642, 19.74], [6.632, 0.622, 22.391], [6.333, 8.379, 16.976], [3.14, 0.709, 20.32], [10.132, 9.751, 23.857], [1.383, 8.458, 23.488], [4.882, 9.71, 21.906], [1.384, 1.74, 22.101], [6.832, 7.164, 18.617], [1.74, 2.382, 20.053], [4.883, 4.461, 21.906], [6.633, 2.058, 23.917], [6.633, 9.749, 23.862], [4.883, 8.456, 23.49], [9.911, 0.331, 19.972], [8.382, 1.739, 22.1], [3.132, 0.622, 22.392], [4.737, 9.434, 16.64], [1.382, 6.988, 22.099], [3.058, 6.78, 18.384], [10.131, 5.873, 22.392], [4.883, 3.207, 23.49], [1.702, 3.951, 15.037], [10.023, 2.213, 12.634], [9.77, 5.689, 19.93], [9.97, 3.555, 15.2], [6.146, 4.444, 13.454], [0.297, 5.298, 9.241], [4.975, 2.906, 15.064], [9.95, 6.101, 15.713], [7.956, 10.094, 15.491], [4.637, 1.466, 12.929], [8.812, 4.044, 10.354], [3.105, 7.587, 11.418], [3.424, 5.957, 20.162], [2.915, 6.046, 14.802], [1.361, 9.901, 15.462], [1.417, 1.653, 18.279], [2.226, 2.007, 12.27], [3.278, 8.343, 15.942], [0.398, 6.835, 11.2], [10.479, 4.164, 17.5], [2.832, 3.069, 16.811]]}, "structure_after_r2SCAN": {"cell_angstrom": [10.5, 10.5, 29.0], "elements": "O O Si O O O O O O Si Si Si Si O O Si O Si O O O Si Si O O Si O O Si O O O O Si O Si Si O O Si O O O O O O O O Si O O O Si O O O O Si Si Si Si O Si Si O O O O O Si O O Hf O O Hf O Hf Hf O O O Hf Hf O O Hf O Hf O Hf O O O Hf O Hf O O O O O Hf O O O O O O O O O O O O O O O O Hf O O Hf Hf O O O Hf O O Hf Hf O O O Hf O O Hf Hf O Hf Hf Hf O O O Pm Ce O O O Pm O Ce O O Pm Pm O O O Pm O Pm", "tags": "110010010100100011101110111010101001111001101001011001010110000100111010212121212121211122222212111112212222111211112111111211222211222212212122111111111111111111111", "positions_angstrom": [[2.82, 4.245, 8.598], [4.461, 8.696, 9.649], [0.344, 5.976, 6.009], [9.718, 9.804, 5.198], [7.809, 4.26, 14.84], [4.152, 6.838, 7.696], [7.251, 0.693, 5.082], [7.656, 2.864, 12.027], [0.529, 8.757, 7.316], [10.393, 7.504, 14.26], [0.458, 9.596, 8.688], [3.5, 6.407, 6.269], [3.707, 5.899, 11.3], [6.832, 5.11, 6.559], [0.654, 3.058, 7.741], [5.507, 4.121, 6.427], [7.098, 10.275, 9.546], [8.274, 9.67, 10.483], [7.938, 5.426, 8.992], [6.113, 8.684, 7.702], [1.197, 2.831, 10.061], [4.241, 3.844, 9.251], [7.874, 7.475, 12.551], [4.323, 5.068, 5.812], [9.957, 4.92, 12.06], [0.908, 1.152, 12.333], [3.401, 0.872, 15.212], [5.189, 3.599, 7.935], [0.216, 1.606, 9.627], [5.562, 2.706, 5.555], [4.532, 5.76, 12.662], [8.28, 10.356, 7.285], [7.264, 8.237, 13.797], [6.818, 10.139, 7.968], [4.544, 0.043, 5.166], [1.278, 4.0, 8.944], [4.735, 1.322, 14.304], [0.571, 0.578, 10.855], [9.611, 9.271, 9.586], [5.759, 1.071, 5.719], [3.595, 9.379, 7.316], [2.292, 5.2, 11.377], [4.15, 2.524, 10.274], [9.48, 6.137, 6.939], [5.694, 0.096, 14.786], [8.721, 3.647, 7.289], [3.735, 7.748, 5.307], [1.674, 8.889, 9.639], [0.486, 8.895, 5.682], [9.221, 2.159, 9.693], [7.799, 8.261, 11.115], [1.92, 6.02, 6.487], [4.563, 8.34, 8.12], [8.494, 0.229, 11.685], [1.916, 9.595, 5.237], [4.652, 5.167, 10.152], [0.292, 7.362, 5.113], [3.102, 8.981, 10.452], [3.622, 1.521, 11.479], [8.717, 0.44, 5.814], [3.476, 9.358, 5.688], [0.119, 4.393, 5.53], [10.071, 3.192, 6.524], [8.491, 1.572, 12.609], [9.642, 1.796, 5.812], [0.574, 0.648, 8.312], [1.083, -0.014, 13.385], [9.528, 7.476, 12.848], [3.322, 10.463, 11.036], [8.234, 5.179, 7.426], [4.02, 8.983, 18.247], [5.866, 0.78, 7.315], [6.771, 6.265, 21.939], [7.419, 5.933, 12.271], [5.022, 7.378, 21.648], [6.727, 4.884, 16.405], [6.769, 4.892, 23.411], [5.043, 4.885, 19.28], [1.523, 3.601, 23.039], [6.874, 6.106, 19.835], [3.273, 4.892, 23.41], [5.174, 0.781, 17.626], [8.522, 8.852, 23.035], [4.873, 10.306, 19.415], [1.524, 10.107, 21.452], [8.041, 1.238, 14.078], [8.588, 4.558, 19.422], [6.664, 3.559, 19.638], [3.27, 6.265, 21.936], [3.271, 10.142, 23.411], [10.272, 1.018, 21.935], [10.272, 4.895, 23.412], [3.272, 2.451, 23.466], [6.772, 7.701, 23.464], [10.256, 6.239, 17.416], [1.523, 4.856, 21.455], [9.966, 2.192, 17.662], [10.408, 1.658, 15.783], [3.112, 5.538, 16.739], [5.474, 6.23, 17.717], [6.572, 9.022, 19.486], [8.52, 4.856, 21.456], [8.522, 3.601, 23.039], [10.098, 8.851, 15.115], [10.272, 2.453, 23.463], [3.271, 7.701, 23.462], [5.022, 2.13, 21.648], [10.272, 7.704, 23.463], [8.193, 0.781, 17.568], [1.358, 7.3, 13.624], [5.469, 3.625, 17.376], [8.52, 10.106, 21.451], [5.509, 5.508, 15.008], [10.311, 3.33, 19.461], [3.348, 3.73, 19.007], [8.202, 3.352, 17.62], [8.521, 7.381, 21.647], [8.147, 5.943, 17.456], [8.84, 8.473, 18.185], [6.656, 2.135, 18.178], [1.246, 7.501, 17.688], [6.73, 0.928, 19.811], [8.475, 10.103, 19.256], [6.771, 1.016, 21.938], [6.384, 8.676, 16.628], [3.278, 1.062, 19.868], [10.271, 10.144, 23.405], [1.523, 8.851, 23.035], [5.021, 10.103, 21.454], [1.523, 2.133, 21.648], [6.995, 7.541, 18.275], [1.848, 2.661, 19.558], [5.023, 4.854, 21.453], [6.772, 2.451, 23.464], [6.772, 10.142, 23.41], [5.022, 8.849, 23.037], [10.081, 0.788, 19.456], [8.521, 2.132, 21.647], [3.271, 1.016, 21.939], [4.707, 9.649, 16.311], [1.521, 7.381, 21.646], [3.142, 7.124, 17.868], [10.271, 6.267, 21.939], [5.023, 3.6, 23.037], [2.045, 4.17, 14.693], [10.102, 2.116, 12.707], [9.921, 6.03, 19.461], [10.335, 3.894, 14.556], [6.283, 4.37, 13.311], [0.333, 5.228, 9.362], [5.072, 2.822, 14.776], [10.07, 6.277, 15.272], [7.938, 9.841, 15.222], [4.738, 1.409, 12.661], [8.869, 4.186, 10.516], [3.118, 7.551, 11.298], [3.563, 6.32, 19.691], [3.169, 6.186, 14.54], [1.299, 10.356, 15.499], [1.595, 1.965, 17.755], [2.286, 2.023, 12.248], [3.343, 8.3, 15.826], [0.678, 6.688, 11.257], [10.568, 4.306, 16.996], [3.172, 3.274, 16.448]]}, "notes_on_the_results": {"known_limit": "Where our DFT code holds a lanthanide's 4f shell in the core, it uses pslibrary's PAW files with an added f projector. That projector was set by agreement with VASP, so a repeat in VASP isn't wholly independent. "}, "run_times": ["melt and quench of 2 cells with the learned potential PET-MAD, 64 runs (165 atoms): 2,588 to 6,067 s each on 4 vCPUs (AMD EPYC, Intel Xeon).", "r²SCAN relaxation in our DFT code, 128 runs (165 atoms): 529 to 2,604 s each on 16 vCPUs (AMD EPYC, Intel Xeon).", "HSE06 single point in our DFT code, 4 runs (165 atoms): 817 to 1,322 s each on 16 vCPUs (AMD EPYC, Intel Xeon)."]}